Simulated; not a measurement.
{"formula": "C12H14CdI2N2", "space_group": "C2/c", "property": "refractive index and optical absorption", "method": {"name": "r²SCAN+rVV10 by independent particles, moved to HSE06's gap, without excitons, local fields, phonons or spin–orbit coupling", "program": "dft", "known_error": "In our tests on three crystals of molecules or rare-gas atoms the refractive index was 6 to 9% too high, partly because their relaxed cells are denser than the measured ones."}, "notes": ["Local fields, which are strong in a molecule or a molecular ion, would lower the index most along its bonds, and can halve the birefringence. If p, d or f levels of I form a band edge, spin–orbit coupling mixes them, which can brighten a weak or forbidden transition, though not one that parity forbids.", "The onsets rest on HSE06's gap, which is too narrow in such crystals, and leave out excitons, which lower a real edge and so take back much of that error, or reverse it. In our two tests, that gap lay 0.3 and 0.4 eV above the measured edge of absorption.", "Coordinates of k are in the reciprocal axes of the conventional cell.", "The remaining notes are on the crystal's structure and ground state.", "In a crystal of molecules, the gap in r²SCAN+rVV10 was typically 35 to 45% narrower than by G₀W₀ in our tests."], "caution": "Some of these results are doubtful; see the notes after them.", "values": {"refractive_index_at_long_wavelengths": 1.84, "electronic_permittivity": 3.4, "refractive_index_at_589_nm": 1.9, "refractive_index_at_589_nm_by_polarisation": {"at 29° from c": 1.81, "along b": 1.88, "at 55° from a": 1.99}, "birefringence_at_long_wavelengths": 0.162, "birefringence_at_589_nm": 0.181, "abbe_number": 22, "onset_of_direct_absorption_at_1_per_μm_eV": 4.66, "onset_above_band_gap_eV": 0.34, "onset_of_direct_absorption_at_10_per_μm_eV": 4.75, "direct_absorption_at_589_nm_per_μm": 0, "efficiency_of_an_ideal_solar_cell_0.5_μm_thick_by_direct_absorption_percent": 0.0}, "structure": {"cell": {"a": 25.111, "b": 4.888, "c": 13.505, "beta": 115.91}, "sites": [["N", "8f", 0.0704, 0.2254, 0.2086], ["H", "8f", 0.0518, 0.2555, 0.1254], ["H", "8f", 0.0789, 0.4127, 0.2454], ["H", "8f", 0.0892, 0.1829, 0.5981], ["H", "8f", 0.1662, 0.2742, 0.3987], ["H", "8f", 0.1783, 0.4755, 0.6631], ["H", "8f", 0.2375, 0.1077, 0.1548], ["H", "8f", 0.2438, 0.4846, 0.0369], ["Cd", "4e", 0, 1.03, 0.25], ["C", "8f", 0.1229, 0.0635, 0.2447], ["C", "8f", 0.1258, 0.1479, 0.6783], ["C", "8f", 0.1695, 0.1103, 0.3476], ["C", "8f", 0.1762, 0.3109, 0.7149], ["C", "8f", 0.2197, 0.0529, 0.8831], ["C", "8f", 0.2233, 0.2642, 0.8173], ["I", "8f", 0.0604, 0.3338, 0.9249]], "relaxed_in": "r²SCAN+rVV10", "starting_structure": "a measured one from the Crystallography Open Database"}, "ground_state": {"method": "r²SCAN+rVV10", "program": "dft", "energy_above_hull_meV_per_atom": 132, "magnetic_order": "none"}, "notes_on_the_results": {"notes": ["Every transition is moved up by 0.70 eV, which makes the least direct gap 4.66 eV, as in HSE06. The band gap in HSE06 is 4.33 eV, and without phonons nothing is absorbed between the two.", "The transition across r²SCAN+rVV10's least direct gap, at the zone-boundary point k = (1, 0, 0), is weak: its Kane energy 2|p|²/m is 0.31 eV, as a mean over polarisations. That is summed over the 2 transitions within about 0.03 eV of the lowest. The first transition at that point whose mean Kane energy is 1 eV or more lies 0.22 eV higher. But absorption is strong just above that gap, so the transition across the least direct gap doesn't describe the edge.", "The polarisations' onsets lie close together: their spread, from where one reaches 1 per μm to where all do, is 0.05 eV.", "Up to 12 eV, the mean ε₂, smoothed by 0.1 eV, has peaks of 5.4 at 5.8 eV, 3.4 at 7.9 eV and 2.3 at 9.9 eV.", "Spin–orbit coupling, which is left out, narrows the least direct gap by 0.26 eV, and may move the onsets by as much."]}, "run_times": {"this_property": ["HSE06 single point with band energies (62 atoms, 10 k-points, bands at 5 k-points): 37 s on 32 vCPUs (Intel Xeon).", "r²SCAN+rVV10 single point with independent-particle optics (62 atoms, 24 k-points, 12-point k-mesh for the optics, 294 bands, k·p interpolation between the k-points): 1.7 min on 16 vCPUs (Intel Xeon).", "r²SCAN+rVV10 single point with independent-particle optics (62 atoms, 24 k-points, 1 k-point for the optics, 100 empty bands): 33 s on 16 vCPUs (Intel Xeon).", "Together these used 55 vCPU-minutes."]}}